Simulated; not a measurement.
{"formula": "K2PbMnBr6", "space_group": "R-3", "property": "magnetic ground state among collinear orders", "method": {"name": "r²SCAN+U+rVV10 (U = 1.7 eV on Mn)", "program": "dft", "known_error": "On oxides and halides with a U in our tests, it told rightly whether a magnet has a net moment or is an antiferromagnet in 158 of 184, missed measured ordered moments by 0.3 μB on average, and gave an order to 10 of 11 that really have none. Its competing phases and elements may have used any of our builds. Put on one zero, their energies agreed within 0.13 meV per atom in nine of ten, but about one magnetic run in fifty ended in another state."}, "notes": ["The moments are spins alone, and a site's is that within a sphere whose radius is about 0.4 of its atom's shortest bond.", "The values with spin–orbit coupling rest on a further run, with no atom moved and the spins started along c. All the others leave it out.", "In our tests on five chlorides and bromides, the gap in r²SCAN with a U was up to 1.5 eV too narrow.", "With spin–orbit coupling a gap in r²SCAN+U+rVV10 is usually too narrow, so it needn't be nearer the real one than the gap without."], "caution": "Some of these results are doubtful; see the notes after them.", "values": {"magnetic_order": "antiferromagnetic", "kind_of_order_is_decided_in_this_method": true, "net_moment_μB_per_formula_unit": 0.0, "site_moments_μB": {"Mn": [4.55, -4.55]}, "with_spin_orbit": {"sizes_of_spin_moments_μB": {"Mn": 4.55}}, "without_it_on_the_same_k_points": {"sizes_of_spin_moments_μB": {"Mn": 4.55}}, "list_of_orders": [{"order": "the ground state's order (spins opposed in 1/3 of the Mn–Mn pairs at 7.66 Å)", "energy_meV_per_magnetic_atom": -2.6}, {"order": "spins opposed in all of the Mn–Mn pairs at 7.66 Å", "energy_meV_per_magnetic_atom": -2.4}, {"order": "spins opposed in 2/3 of the Mn–Mn pairs at 7.66 Å", "energy_meV_per_magnetic_atom": -0.5}, {"order": "parallel spins", "energy_meV_per_magnetic_atom": 0}]}, "structure": {"cell": {"a": 7.867, "c": 18.488}, "sites": [["K", "6c", 0, 0, 0.2729], ["Pb", "3a", 0, 0, 0], ["Mn", "3b", 0, 0, 0.5], ["Br", "18f", 0.026, 0.4196, 0.2485]], "relaxed_in": "r²SCAN+U+rVV10 (U = 1.7 eV on Mn)", "starting_structure": "a calculated one from the Alexandria database"}, "ground_state": {"method": "r²SCAN+U+rVV10", "program": "dft", "energy_above_hull_meV_per_atom": 45}, "notes_on_the_results": {"notes": ["By their coarse meshes of k-points, the list's energies can be several meV off.", "Spins are opposed in 1/3 of the Mn–Mn pairs at 7.66 Å and in 2/3 at 7.87 Å. The spins form alternating (101) layers, 6.4 Å apart. With its spins parallel, the net moment is 5.00 μB per formula unit, which counts the spin outside the spheres too.", "This is the lowest state found from four collinear starts. The list's distances and energies, per Mn, are from rougher runs with fewer k-points, on the structure relaxed from parallel spins. With the full k-points, and relaxed only where that promised a gain, this state lies 2.6 meV per Mn below parallel spins. Relaxing this order promised next to no gain, so its structure is the one to which the parallel start relaxed."]}}